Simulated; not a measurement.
{"subject": "Diffusion of Cu in place of Si, with one Si vacancy, along the (112)[1-10] symmetric tilt boundary of WSi2 (C11b)", "series": ["Vacancies, alone or with a guest, diffusing along the (112)[1-10] symmetric tilt boundary of WSi2 (C11b), in which the moving element changes", "Diffusion of Cu in place of Si, with one Si vacancy, along grain boundaries of WSi2 (C11b), in which the boundary changes"], "method": "Plane-wave PAW r²SCAN, at a cutoff of 450 eV, with no spin–orbit coupling, zero-point energy, tunnelling or entropy. The periodic cell has 168 sites and one defect, 9.1 Å from its images. Its size is fixed, as are the atoms at its second boundary, 14.1 Å away. The perfect crystal's cell has 81 sites, and meshes that are about as dense. A learned potential proposed the defect's forms and the hops between them, some of several atoms at once, within about 4.5 Å of the boundary. An optimiser of ours then relaxed on r²SCAN's forces the forms that might be lowest, and the forms and saddles of the lowest routes, aiming at 0.03 eV/Å, on 5 k-points and with a Gaussian smearing of 0.25 eV. Those runs had no spin. It passed by those of the host's hops that the potential, corrected by the case's DFT results, put about 0.3 eV or more under their route's top. For some lesser hop it found only a path that stays under the route's top, and no saddle. Hops in which atoms pass from site to site in a ring round the cell, or that take an antisite about half its width from the rest of the defect, were left out. Each relaxed hop was traced from end to end, in steps that move no atom by more than about 1 Å, so a short one may have no points but its ends and its top. No frequencies were calculated. Each energy is a single point on 24 k-points, with a search for lower electronic states, extrapolated from a smearing of 0.15 eV. There the program solves a few k-points and interpolates to the rest, and the search's trials take a coarser mesh. The other methods are such single points on r²SCAN's deciding structures, on 24 k-points, scaled to their own volume of WSi2: PBEsol (360 eV, lengths × 0.9988) and RPBE (360 eV, lengths × 1.011). Lengths, charges and moments are r²SCAN's. A route is a chain of hops that carries Cu on without end, at least partly along the named direction, and its migration barrier is its highest point over that defect's lowest form. A guest and its vacancy or extra atom travel together, within about half the cell's width, so routes on which they part are left out. Of the host's atoms only Si was sent from site to site, so forms and routes with antisites weren't sought, though any that turned up count. They could raise or lower the barrier. Each migration barrier counts from the lowest state in its own cell, so where the boundary binds the mover it can have a higher one than the crystal and still carry more.", "known_errors": "In random cases without a gap, a second search, twice as hard and on another potential, changed the easiest direction's value by 0.03 eV on average (2% of the mean value), and by over 0.1 eV in 4 of 32, and the other direction's by 0.02 eV on average (1% of the mean value), and by over 0.1 eV in 3 of 32. In tests, mostly of metals' grain boundaries, a new search in a cell of about twice the area changed the easiest direction's value by 0.15 eV on average (8% of the mean value), and by over 0.1 eV in 7 of 12, and the other direction's by 0.13 eV on average (6% of the mean value), and by over 0.1 eV in 3 of 11. One ordered boundary or interface at 0 K isn't a real one, which is more disordered and has many routes. In MoSi2 and WSi2 a defect's energy can converge slowly with the cell's size. So a weak binding's sign may differ at a lower coverage. For Si sites at this twin the two cells' errors mostly cancel, so the perfect crystal's usual cell is kept. ", "lab_check": "Too few measurements could be compared to pass or fail our migration barriers in conducting compounds. The mean error of r²SCAN was 1.56 eV for 3 loosely measured activation energies of guests in films of TiN (205% of their size, with all of ours too high). Such measurements disagree widely, and a film may have open gaps between its grains.", "clean_boundary": {"method": "r²SCAN", "crystal": "C11b", "disorientation_deg": 60.27, "energy_J_m2": 1.663, "excess_volume_A": 0.39, "work_of_separation_J_m2": 3.43, "roomiest_hole_radius_A": 2.3, "roomiest_hole_radius_in_the_bulk_A": 1.74, "repeat_in_coincidence_cells": 1, "found_by": "A search of 8,055 trials on interatomic potentials, ranked by the learned PET-MAD, varied the grains' slide, the boundary's number of atoms and its repeat, at the crystal's composition. r²SCAN relaxed the lowest candidates, and this is the lowest of those that ended soundly, or the simplest that ties with it. Another form lies within 3% of its energy."}, "in_the_perfect_crystal": [{"defect": "Cu in place of Si, with one Si vacancy", "searched": {"PET-MAD": {"starts": 42, "forms": 10, "paths": 7}, "r²SCAN": {"forms": 9, "paths": 2}}, "forms": [{"form": "A", "Cu": {"neighbours_A": {"Si": [2.52, 2.52, 2.52, 2.53, 2.59, 3.15, 3.15, 3.19, 3.19], "W": [2.62, 2.67, 2.7, 2.7, 2.7]}, "next_atom_beyond_those_A": 4.13, "Voronoi_volume_A3": 13.2, "from_the_nearest_Si_site_A": 0.05, "Bader_charge_e": -0.16}, "emptiest_Si_site_before_it_was_emptied": {"neighbours_A": {"Si": [2.58, 2.63, 2.63, 2.63, 2.63, 3.21, 3.21, 3.21, 3.21], "W": [2.61, 2.61, 2.61, 2.61, 2.61]}, "next_atom_beyond_those_A": 4.12, "Voronoi_volume_A3": 13.4}, "nearest_atom_to_that_site_now_A": 2.48, "Cu_to_that_A": 4.47, "over_the_lowest_form_eV": {"r²SCAN": 0.0}}, {"form": "B", "Cu": {"neighbours_A": {"Si": [2.51, 2.52, 2.52, 2.53, 2.61, 3.18, 3.18, 3.19, 3.19], "W": [2.63, 2.67, 2.69, 2.7, 2.7]}, "next_atom_beyond_those_A": 4.11, "Voronoi_volume_A3": 13.2, "from_the_nearest_Si_site_A": 0.06, "Bader_charge_e": -0.17}, "emptiest_Si_site_before_it_was_emptied": {"neighbours_A": {"Si": [2.58, 2.63, 2.63, 2.63, 2.63, 3.21, 3.21, 3.21, 3.21], "W": [2.61, 2.61, 2.61, 2.61, 2.61]}, "next_atom_beyond_those_A": 4.12, "Voronoi_volume_A3": 13.4}, "nearest_atom_to_that_site_now_A": 2.45, "Cu_to_that_A": 4.55, "over_the_lowest_form_eV": {"r²SCAN": 0.06}}, {"form": "C", "Cu": {"neighbours_A": {"Si": [2.45, 2.46, 2.56, 2.57], "W": [2.65, 2.68, 2.7, 2.7, 2.76]}, "next_atom_beyond_those_A": 3.07, "Voronoi_volume_A3": 14.6, "from_the_nearest_Si_site_A": 0.1, "Bader_charge_e": -0.13}, "emptiest_Si_site_before_it_was_emptied": {"neighbours_A": {"Si": [2.58, 2.63, 2.63, 2.63, 2.63, 3.21, 3.21, 3.21, 3.21], "W": [2.61, 2.61, 2.61, 2.61, 2.61]}, "next_atom_beyond_those_A": 4.12, "Voronoi_volume_A3": 13.4}, "nearest_atom_to_that_site_now_A": 2.46, "Cu_to_that_A": 2.54, "over_the_lowest_form_eV": {"r²SCAN": 0.06}}, {"form": "D", "Cu": {"neighbours_A": {"Si": [2.51, 2.51, 2.51, 2.52, 2.52, 3.17, 3.17, 3.18, 3.2], "W": [2.65, 2.68, 2.69, 2.69, 2.69]}, "next_atom_beyond_those_A": 4.11, "Voronoi_volume_A3": 13.1, "from_the_nearest_Si_site_A": 0.04, "Bader_charge_e": -0.18}, "emptiest_Si_site_before_it_was_emptied": {"neighbours_A": {"Si": [2.58, 2.63, 2.63, 2.63, 2.63, 3.21, 3.21, 3.21, 3.21], "W": [2.61, 2.61, 2.61, 2.61, 2.61]}, "next_atom_beyond_those_A": 4.12, "Voronoi_volume_A3": 13.4}, "nearest_atom_to_that_site_now_A": 2.44, "Cu_to_that_A": 4.15, "over_the_lowest_form_eV": {"r²SCAN": 0.06}}], "main_hops": [{"hop": 1, "between_forms": ["C", "C"], "atoms_that_move_A": [["Cu", 2.45]], "Cu_at_the_top": {"neighbours_A": {"W": [2.46, 2.46], "Si": [2.47, 2.47, 2.56, 2.56]}, "next_atom_beyond_those_A": 3.17, "Voronoi_volume_A3": 16.2, "Bader_charge_e": -0.02}, "top_over_its_two_ends_eV": {"r²SCAN": [0.51, 0.51]}, "top_over_the_lowest_form_eV": {"r²SCAN": 0.57}}], "lowest_route_in_any_direction": {"hops_in_a_repeat": 10, "repeat_A": 4.54, "highest_hop": 1, "migration_barrier_eV": {"r²SCAN": 0.57, "PBEsol": 0.65, "RPBE": 0.55}}}], "at_the_boundary": [{"defect": "Cu in place of Si, with one Si vacancy", "searched": {"PET-MAD": {"starts": 96, "forms": 106, "paths": 853}, "r²SCAN": {"forms": 43, "paths": 20, "further_tops_looked_at": 80}}, "forms": [{"form": "A", "Cu": {"height_A": 0.02, "neighbours_A": {"Si": [2.22, 2.26, 2.27]}, "next_atom_beyond_those_A": 2.53, "Voronoi_volume_A3": 14.0, "from_the_nearest_Si_site_A": 1.75, "Bader_charge_e": -0.49}, "emptiest_Si_site_before_it_was_emptied": {"height_A": 1.12, "neighbours_A": {"Si": [2.24, 2.44, 2.61, 2.61, 3.0, 3.0], "W": [2.46, 2.56, 2.73, 2.73]}, "next_atom_beyond_those_A": 3.58, "Voronoi_volume_A3": 14.0}, "nearest_atom_to_that_site_now_A": 1.64, "Cu_to_that_A": 3.53, "host_atoms_well_off_their_sites": 1, "over_the_lowest_form_eV": {"r²SCAN": 0.0}}, {"form": "B", "Cu": {"height_A": 0.0, "neighbours_A": {"Si": [2.22, 2.27, 2.27]}, "next_atom_beyond_those_A": 2.53, "Voronoi_volume_A3": 14.0, "from_the_nearest_Si_site_A": 1.76, "Bader_charge_e": -0.5}, "emptiest_Si_site_before_it_was_emptied": {"height_A": 1.12, "neighbours_A": {"Si": [2.24, 2.44, 2.61, 2.61, 3.0, 3.0], "W": [2.46, 2.56, 2.73, 2.73]}, "next_atom_beyond_those_A": 3.58, "Voronoi_volume_A3": 14.0}, "nearest_atom_to_that_site_now_A": 1.44, "Cu_to_that_A": 1.76, "host_atoms_well_off_their_sites": 2, "over_the_lowest_form_eV": {"r²SCAN": 0.05}}, {"form": "C", "Cu": {"height_A": 0.0, "neighbours_A": {"Si": [2.19, 2.31, 2.31], "W": [2.53, 2.53, 2.7]}, "next_atom_beyond_those_A": 2.98, "Voronoi_volume_A3": 13.8, "from_the_nearest_Si_site_A": 1.79, "Bader_charge_e": -0.48}, "emptiest_Si_site_before_it_was_emptied": {"height_A": 1.12, "neighbours_A": {"Si": [2.24, 2.44, 2.61, 2.61, 3.0, 3.0], "W": [2.46, 2.56, 2.73, 2.73]}, "next_atom_beyond_those_A": 3.58, "Voronoi_volume_A3": 14.0}, "nearest_atom_to_that_site_now_A": 1.38, "Cu_to_that_A": 1.79, "host_atoms_well_off_their_sites": 2, "over_the_lowest_form_eV": {"r²SCAN": 0.1}}, {"form": "D", "Cu": {"height_A": 1.16, "neighbours_A": {"Si": [2.16, 2.31, 2.52, 2.52, 2.9, 2.9], "W": [2.56, 2.58, 2.76, 2.76]}, "next_atom_beyond_those_A": 3.59, "Voronoi_volume_A3": 13.3, "from_the_nearest_Si_site_A": 0.05}, "emptiest_Si_site_before_it_was_emptied": {"height_A": 1.12, "neighbours_A": {"Si": [2.24, 2.44, 2.61, 2.61, 3.0, 3.0], "W": [2.46, 2.56, 2.73, 2.73]}, "next_atom_beyond_those_A": 3.58, "Voronoi_volume_A3": 14.0}, "nearest_atom_to_that_site_now_A": 1.68, "Cu_to_that_A": 5.08, "over_the_lowest_form_eV": {"r²SCAN": 0.53}}, {"form": "E", "Cu": {"height_A": 0.0, "neighbours_A": {"W": [2.62, 2.62, 3.01, 3.01], "Si": [2.84, 2.84, 2.84, 2.84]}, "next_atom_beyond_those_A": 3.29, "Voronoi_volume_A3": 18.7, "from_the_nearest_Si_site_A": 1.13}, "emptiest_Si_site_before_it_was_emptied": {"height_A": 1.12, "neighbours_A": {"Si": [2.24, 2.44, 2.61, 2.61, 3.0, 3.0], "W": [2.46, 2.56, 2.73, 2.73]}, "next_atom_beyond_those_A": 3.58, "Voronoi_volume_A3": 14.0}, "nearest_atom_to_that_site_now_A": 1.13, "Cu_to_that_A": 1.13, "over_the_lowest_form_eV": {"r²SCAN": 0.67}}, {"form": "F", "Cu": {"height_A": 1.72, "neighbours_A": {"Si": [2.16, 2.22, 2.24, 2.42, 2.67], "W": [2.54, 2.6, 2.78, 2.81]}, "next_atom_beyond_those_A": 3.46, "Voronoi_volume_A3": 12.5, "from_the_nearest_Si_site_A": 1.36}, "emptiest_Si_site_before_it_was_emptied": {"height_A": 1.12, "neighbours_A": {"Si": [2.24, 2.44, 2.61, 2.61, 3.0, 3.0], "W": [2.46, 2.56, 2.73, 2.73]}, "next_atom_beyond_those_A": 3.58, "Voronoi_volume_A3": 14.0}, "nearest_atom_to_that_site_now_A": 1.92, "Cu_to_that_A": 3.4, "host_atoms_well_off_their_sites": 3, "over_the_lowest_form_eV": {"r²SCAN": 1.04}}, {"form": "G", "Cu": {"height_A": 2.62, "neighbours_A": {"Si": [2.35, 2.46, 2.53, 2.55, 2.64], "W": [2.68, 2.69, 2.71, 2.75, 2.78]}, "next_atom_beyond_those_A": 3.27, "Voronoi_volume_A3": 13.6, "from_the_nearest_Si_site_A": 0.15}, "emptiest_Si_site_before_it_was_emptied": {"height_A": 1.12, "neighbours_A": {"Si": [2.24, 2.44, 2.61, 2.61, 3.0, 3.0], "W": [2.46, 2.56, 2.73, 2.73]}, "next_atom_beyond_those_A": 3.58, "Voronoi_volume_A3": 14.0}, "nearest_atom_to_that_site_now_A": 1.73, "Cu_to_that_A": 2.91, "host_atoms_well_off_their_sites": 2, "over_the_lowest_form_eV": {"r²SCAN": 1.09}}, {"form": "H", "Cu": {"height_A": 1.78, "neighbours_A": {"Si": [2.21, 2.3, 2.38, 2.41], "W": [2.61, 2.69, 2.76, 2.78]}, "next_atom_beyond_those_A": 3.44, "Voronoi_volume_A3": 14.5, "from_the_nearest_Si_site_A": 1.45}, "emptiest_Si_site_before_it_was_emptied": {"height_A": 2.76, "neighbours_A": {"W": [2.6, 2.6, 2.61, 2.63, 2.76], "Si": [2.6, 2.65, 2.65, 2.66, 2.74, 3.0, 3.0, 3.23, 3.23]}, "next_atom_beyond_those_A": 4.11, "Voronoi_volume_A3": 13.7}, "nearest_atom_to_that_site_now_A": 1.81, "Cu_to_that_A": 1.81, "host_atoms_well_off_their_sites": 3, "over_the_lowest_form_eV": {"r²SCAN": 1.34}}, {"form": "I", "Cu": {"height_A": 1.78, "neighbours_A": {"Si": [2.15, 2.2, 2.32, 2.34], "W": [2.6, 2.64, 2.67, 2.83]}, "next_atom_beyond_those_A": 3.16, "Voronoi_volume_A3": 13.3, "from_the_nearest_Si_site_A": 1.29}, "emptiest_Si_site_before_it_was_emptied": {"height_A": 1.34, "neighbours_A": {"W": [2.59, 2.64, 2.64, 2.66, 2.76], "Si": [2.6, 2.61, 2.61, 2.68, 2.74]}, "next_atom_beyond_those_A": 3.4, "Voronoi_volume_A3": 14.6}, "nearest_atom_to_that_site_now_A": 1.73, "Cu_to_that_A": 1.74, "host_atoms_well_off_their_sites": 4, "over_the_lowest_form_eV": {"r²SCAN": 1.59}}, {"form": "J", "Cu": {"height_A": 1.1, "neighbours_A": {"Si": [2.17, 2.36, 2.48, 2.53], "W": [2.57, 2.62, 2.8]}, "next_atom_beyond_those_A": 2.86, "Voronoi_volume_A3": 13.8, "from_the_nearest_Si_site_A": 0.05, "Bader_charge_e": -0.4}, "emptiest_Si_site_before_it_was_emptied": {"height_A": 1.34, "neighbours_A": {"W": [2.59, 2.64, 2.64, 2.66, 2.76], "Si": [2.6, 2.61, 2.61, 2.68, 2.74]}, "next_atom_beyond_those_A": 3.4, "Voronoi_volume_A3": 14.6}, "nearest_atom_to_that_site_now_A": 2.39, "Cu_to_that_A": 3.6, "over_the_lowest_form_eV": {"r²SCAN": 1.63}}], "main_hops": [{"hop": 1, "between_forms": ["H", "G"], "atoms_that_move_A": [["Cu", 1.72], ["Si", 1.03]], "Cu_at_the_top": {"height_A": 2.13, "neighbours_A": {"Si": [2.31, 2.52, 2.81, 2.9, 2.97], "W": [2.55, 2.62, 2.79]}, "next_atom_beyond_those_A": 3.04, "Voronoi_volume_A3": 16.3, "Bader_charge_e": -0.05}, "top_over_its_two_ends_eV": {"r²SCAN": [0.22, 0.47]}, "top_over_the_lowest_form_eV": {"r²SCAN": 1.56}}, {"hop": 2, "between_forms": ["E", "J"], "atoms_that_move_A": [["Si", 2.29], ["Cu", 1.11]], "Cu_at_the_top": {"height_A": 1.1, "neighbours_A": {"Si": [2.17, 2.36, 2.48, 2.53], "W": [2.57, 2.62, 2.8]}, "next_atom_beyond_those_A": 2.86, "Voronoi_volume_A3": 13.8, "Bader_charge_e": -0.4}, "top": "Its higher end, as no barrier was found between the two.", "top_over_its_two_ends_eV": {"r²SCAN": [0.96, 0.0]}, "top_over_the_lowest_form_eV": {"r²SCAN": 1.63}}, {"hop": 3, "between_forms": ["D", "J"], "atoms_that_move_A": [["Si", 2.41]], "Si_at_the_top": {"height_A": 1.24, "neighbours_A": {"Si": [2.32, 2.37, 2.57], "W": [2.47, 2.48, 2.6]}, "next_atom_beyond_those_A": 2.99, "Voronoi_volume_A3": 16.3, "Bader_charge_e": -0.16}, "top_over_its_two_ends_eV": {"r²SCAN": [1.19, 0.08]}, "top_over_the_lowest_form_eV": {"r²SCAN": 1.72}}, {"hop": 4, "between_forms": ["one that isn't listed", "one that isn't listed"], "atoms_that_move_A": [["Si", 2.47]], "Si_at_the_top": {"height_A": 3.48, "neighbours_A": {"W": [2.36, 2.38], "Si": [2.38, 2.45, 2.49]}, "next_atom_beyond_those_A": 2.83, "Voronoi_volume_A3": 15.9, "Bader_charge_e": 0.11}, "top_over_the_lowest_form_eV": {"r²SCAN": 1.84}}, {"hop": 5, "between_forms": ["H", "I"], "atoms_that_move_A": [["Si", 1.71]], "Si_at_the_top": {"height_A": 0.57, "neighbours_A": {"Si": [2.32, 2.55, 2.56], "W": [2.43, 2.52, 2.57]}, "next_atom_beyond_those_A": 3.05, "Voronoi_volume_A3": 16.0}, "top_over_its_two_ends_eV": {"r²SCAN": [0.5, 0.25]}, "top_over_the_lowest_form_eV": {"r²SCAN": 1.84}}, {"hop": 6, "between_forms": ["one that isn't listed", "one that isn't listed"], "atoms_that_move_A": [["Si", 2.21], ["Cu", 0.89]], "Cu_at_the_top": {"height_A": 0.27, "neighbours_A": {"Si": [2.22, 2.23, 2.54], "W": [2.54, 2.64, 2.79, 2.89]}, "next_atom_beyond_those_A": 3.38, "Voronoi_volume_A3": 15.7, "Bader_charge_e": -0.41}, "top_over_the_lowest_form_eV": {"r²SCAN": 1.85}}, {"hop": 7, "between_forms": ["I", "F"], "atoms_that_move_A": [["Si", 1.66]], "Si_at_the_top": {"height_A": 2.28, "neighbours_A": {"Cu": [2.14], "Si": [2.25], "W": [2.44, 2.55, 2.6]}, "next_atom_beyond_those_A": 2.78, "Voronoi_volume_A3": 14.7}, "top_over_its_two_ends_eV": {"r²SCAN": [0.35, 0.91]}, "top_over_the_lowest_form_eV": {"r²SCAN": 1.94}}], "lowest_route_along_[1-10]": {"hops_in_a_repeat": 12, "repeat_A": {"[1-10]": 4.54, "[11-1]": 0.0}, "highest_hop": 3, "migration_barrier_eV": {"r²SCAN": 1.72, "PBEsol": 1.86, "RPBE": 1.68}}, "lowest_route_along_[11-1]": {"hops_in_a_repeat": 14, "repeat_A": {"[1-10]": 0.0, "[11-1]": 4.51}, "highest_hop": 7, "migration_barrier_eV": {"r²SCAN": 1.94, "PBEsol": 2.22, "RPBE": 1.89}}}], "result": {"in the perfect crystal": {"migration_barrier_eV": {"r²SCAN": 0.57, "PBEsol": 0.65, "RPBE": 0.55}}, "along [1-10]": {"migration_barrier_eV": {"r²SCAN": 1.72, "PBEsol": 1.86, "RPBE": 1.68}}, "along [11-1]": {"migration_barrier_eV": {"r²SCAN": 1.94, "PBEsol": 2.22, "RPBE": 1.89}}, "segregation_energy_eV_negative_if_bound": {"r²SCAN": -1.8, "PBEsol": -1.93, "RPBE": -1.64}, "easiest_top_over_the_lowest_state_in_the_perfect_crystal_eV": {"r²SCAN": -0.09, "PBEsol": -0.07, "RPBE": 0.04}, "easiest_direction_less_the_perfect_crystal_eV": {"r²SCAN": 1.14, "PBEsol": 1.21, "RPBE": 1.13}, "agreement": "The methods agree on the sign. In r²SCAN, PBEsol and RPBE the migration barrier is higher along the boundary. They span 0.08 eV, or 7% of the largest.", "with_the_segregation_energy_counted": {"about": "That difference plus the segregation energy is the change in the activation energy of the flux that this defect carries, while it's dilute and in equilibrium with the perfect crystal. A strongly bound one soon fills its sites, and then gains less. Another defect may carry more.", "easiest_direction_less_the_perfect_crystal_eV": {"r²SCAN": -0.66, "PBEsol": -0.72, "RPBE": -0.51}, "agreement": "The methods agree on the sign. In r²SCAN, PBEsol and RPBE that flux has a lower activation energy along the boundary. They span 0.21 eV, or 29% of the largest."}, "log10_rates": {"about": "The common logarithm of (kT/h) exp(−E/kT), per second, with that migration barrier as E. The prefactor is assumed, and entropies and correlation are left out, so it may be off by a few powers of ten. It's for a defect that is already there.", "at_100_C": {"easiest direction": {"r²SCAN": -10.3, "PBEsol": -12.2, "RPBE": -9.8, "spread": 2.4}, "perfect crystal": {"r²SCAN": 5.2, "PBEsol": 4.1, "RPBE": 5.5, "spread": 1.4}}, "at_400_C": {"easiest direction": {"r²SCAN": 0.3, "PBEsol": -0.8, "RPBE": 0.6, "spread": 1.4}, "perfect crystal": {"r²SCAN": 8.9, "PBEsol": 8.3, "RPBE": 9.0, "spread": 0.7}}}}, "structures": {"of": "Cu in place of Si, with one Si vacancy, at the boundary, relaxed in r²SCAN", "cell_A": [[9.0838, 0.0, 0.0], [4.5419, 9.0292, 0.0], [0.0, 0.0, 28.2656]], "boundary_at_z_A": 14.13, "symbols": "W W W W Si Si Si Si Si Si Si Si Si Si Si Si Si Si Si Si W W W W W W W W W W W W W W W W W W W W W W W W W W W W W W W W W W W W W W W W W W W W W W W W W W W W Si Si Si Si Si Si Si Si Si Si Si Si Si Si Si Si Si Si Si Si Si Si Si Si Si Si Si Si Si Si Si Si Si Si Si Si Si Si Si Si Si Si Si Si Si Si Si Si Si Si Si Si Si Si Si Si Si Si Si Si Si Si Si Si Si Si Si Si Si Si Si Si Si Si Si Si Si Si Si Si Si Si Si Si Si Si Si Si Si Si Si Si Si Si Cu", "lowest_form_A": [[1.14, 0.5, 0.0], [5.68, 0.5, 0.0], [5.68, 5.01, 0.0], [10.22, 5.01, 0.0], [3.41, 3.99, 1.12], [1.14, 2.72, 1.34], [1.14, 2.72, 26.92], [3.41, 3.99, 27.15], [7.95, 3.99, 1.12], [5.68, 2.72, 1.34], [5.68, 2.72, 26.92], [7.95, 3.99, 27.15], [7.95, 8.51, 1.12], [5.68, 7.23, 1.34], [5.68, 7.23, 26.92], [7.95, 8.51, 27.15], [12.49, 8.51, 1.12], [10.22, 7.23, 1.34], [10.22, 7.23, 26.92], [12.49, 8.51, 27.15], [3.41, 1.68, 2.22], [1.13, 2.8, 4.12], [3.4, 3.94, 6.13], [1.13, 0.55, 8.08], [3.41, 1.68, 10.06], [1.12, 2.88, 11.96], [3.49, 3.93, 14.1], [1.13, 2.87, 16.33], [3.42, 1.7, 18.21], [1.14, 0.57, 20.18], [3.4, 3.95, 22.14], [1.14, 2.81, 24.15], [3.41, 1.68, 26.04], [7.95, 1.68, 2.22], [5.68, 2.8, 4.11], [7.95, 3.94, 6.13], [5.67, 0.55, 8.05], [7.94, 1.68, 10.06], [5.69, 2.78, 11.91], [7.86, 3.92, 14.1], [5.69, 2.81, 16.34], [7.94, 1.7, 18.21], [5.68, 0.57, 20.22], [7.95, 3.95, 22.14], [5.68, 2.81, 24.15], [7.95, 1.68, 26.04], [7.95, 6.19, 2.22], [5.68, 7.32, 4.12], [7.95, 8.45, 6.13], [5.68, 5.07, 8.05], [7.95, 6.2, 10.05], [5.67, 7.28, 11.95], [8.08, 8.41, 14.14], [5.68, 7.29, 16.31], [7.94, 6.22, 18.21], [5.68, 5.08, 20.21], [7.95, 8.47, 22.14], [5.68, 7.33, 24.15], [7.95, 6.19, 26.04], [12.49, 6.19, 2.22], [10.22, 7.32, 4.12], [12.49, 8.45, 6.13], [10.22, 5.07, 8.07], [12.49, 6.2, 10.06], [10.22, 7.3, 11.99], [12.3, 8.38, 14.14], [10.22, 7.37, 16.33], [12.5, 6.22, 18.21], [10.22, 5.08, 20.19], [12.49, 8.47, 22.14], [10.22, 7.33, 24.15], [12.49, 6.19, 26.04], [1.14, 0.54, 2.78], [3.4, 3.94, 3.57], [3.4, 1.68, 4.78], [1.13, 0.54, 5.47], [1.13, 2.81, 6.76], [3.4, 1.67, 7.44], [3.4, 3.95, 8.76], [1.13, 2.8, 9.42], [1.13, 0.59, 10.82], [3.4, 3.95, 11.42], [3.47, 1.71, 12.68], [1.08, -0.38, 14.13], [3.48, 1.72, 15.59], [3.38, 3.98, 16.8], [1.13, 0.61, 17.44], [1.13, 2.82, 18.85], [3.4, 3.97, 19.5], [3.4, 1.69, 20.82], [1.14, 2.83, 21.5], [1.14, 0.55, 22.8], [3.41, 1.69, 23.48], [3.41, 3.95, 24.69], [1.14, 0.55, 25.48], [5.68, 0.54, 2.78], [7.95, 3.94, 3.57], [7.95, 1.68, 4.78], [5.68, 0.54, 5.45], [5.68, 2.81, 6.75], [7.95, 1.68, 7.45], [7.95, 3.95, 8.76], [5.68, 2.81, 9.4], [5.69, 0.51, 10.61], [7.96, 3.94, 11.43], [8.04, 1.7, 12.83], [5.69, 0.49, 13.01], [5.69, 0.52, 15.26], [8.04, 1.71, 15.44], [7.98, 3.97, 16.79], [5.69, 0.53, 17.66], [5.68, 2.82, 18.86], [7.96, 3.97, 19.49], [7.95, 1.69, 20.81], [5.68, 2.83, 21.52], [5.68, 0.55, 22.82], [7.95, 1.69, 23.48], [7.95, 3.95, 24.69], [5.68, 0.54, 25.48], [5.68, 5.05, 2.78], [7.95, 8.45, 3.57], [7.95, 6.19, 4.78], [5.68, 5.06, 5.45], [5.68, 7.33, 6.76], [7.95, 6.19, 7.45], [7.94, 8.46, 8.77], [5.68, 7.35, 9.42], [5.68, 5.07, 10.62], [7.92, 8.44, 11.44], [8.01, 6.21, 12.82], [5.69, 4.97, 13.02], [5.68, 5.0, 15.25], [8.06, 6.2, 15.45], [7.91, 8.46, 16.82], [5.68, 5.09, 17.64], [5.68, 7.37, 18.84], [7.94, 8.48, 19.5], [7.95, 6.21, 20.81], [5.68, 7.35, 21.51], [5.68, 5.07, 22.81], [7.95, 6.2, 23.48], [7.95, 8.46, 24.69], [5.68, 5.06, 25.48], [10.22, 5.05, 2.78], [12.49, 8.45, 3.57], [12.49, 6.19, 4.78], [10.22, 5.06, 5.46], [10.22, 7.32, 6.76], [12.49, 6.19, 7.45], [12.49, 8.46, 8.77], [10.22, 7.3, 9.43], [10.21, 5.06, 10.75], [12.51, 8.45, 11.44], [12.42, 6.19, 12.82], [10.21, 4.93, 13.62], [12.37, 6.18, 15.45], [12.52, 8.47, 16.82], [10.22, 5.09, 17.49], [10.22, 7.32, 18.86], [12.5, 8.48, 19.5], [12.49, 6.21, 20.81], [10.22, 7.34, 21.51], [10.22, 5.07, 22.8], [12.49, 6.2, 23.48], [12.49, 8.46, 24.69], [10.22, 5.06, 25.48], [1.73, 1.74, 14.15]], "top_of_the_easiest_route_A": [[1.14, 0.5, 0.0], [5.68, 0.5, 0.0], [5.68, 5.01, 0.0], [10.22, 5.01, 0.0], [3.41, 3.99, 1.12], [1.14, 2.72, 1.34], [1.14, 2.72, 26.92], [3.41, 3.99, 27.15], [7.95, 3.99, 1.12], [5.68, 2.72, 1.34], [5.68, 2.72, 26.92], [7.95, 3.99, 27.15], [7.95, 8.51, 1.12], [5.68, 7.23, 1.34], [5.68, 7.23, 26.92], [7.95, 8.51, 27.15], [12.49, 8.51, 1.12], [10.22, 7.23, 1.34], [10.22, 7.23, 26.92], [12.49, 8.51, 27.15], [3.41, 1.68, 2.21], [1.14, 2.8, 4.1], [3.41, 3.94, 6.11], [1.14, 0.56, 8.04], [3.42, 1.69, 10.03], [1.14, 2.88, 11.89], [3.41, 4.02, 14.06], [1.05, 2.82, 16.35], [3.4, 1.69, 18.3], [1.13, 0.56, 20.23], [3.4, 3.94, 22.16], [1.13, 2.8, 24.16], [3.41, 1.68, 26.06], [7.95, 1.68, 2.21], [5.68, 2.8, 4.1], [7.95, 3.94, 6.11], [5.68, 0.56, 8.04], [7.94, 1.69, 10.03], [5.69, 2.79, 11.94], [7.95, 3.98, 14.14], [5.74, 2.84, 16.37], [7.95, 1.68, 18.26], [5.68, 0.56, 20.24], [7.95, 3.94, 22.16], [5.68, 2.81, 24.17], [7.95, 1.68, 26.05], [7.95, 6.19, 2.21], [5.68, 7.32, 4.1], [7.95, 8.46, 6.11], [5.68, 5.07, 8.03], [7.95, 6.2, 10.02], [5.68, 7.25, 11.88], [7.97, 8.42, 14.1], [5.67, 7.32, 16.34], [7.94, 6.22, 18.24], [5.68, 5.08, 20.24], [7.95, 8.46, 22.16], [5.68, 7.32, 24.17], [7.95, 6.19, 26.05], [12.49, 6.19, 2.21], [10.22, 7.32, 4.1], [12.49, 8.46, 6.11], [10.22, 5.08, 8.02], [12.49, 6.2, 10.02], [10.22, 7.32, 11.93], [12.48, 8.48, 14.15], [10.22, 7.33, 16.34], [12.48, 6.19, 18.22], [10.21, 5.08, 20.24], [12.49, 8.46, 22.16], [10.22, 7.32, 24.17], [12.49, 6.19, 26.05], [1.14, 0.54, 2.77], [3.41, 3.94, 3.56], [3.41, 1.68, 4.77], [1.14, 0.55, 5.44], [1.14, 2.82, 6.73], [3.41, 1.68, 7.43], [3.41, 3.96, 8.73], [1.13, 2.81, 9.38], [1.14, 0.57, 10.67], [3.42, 3.94, 11.38], [3.34, 1.72, 12.83], [1.24, 0.5, 15.16], [5.12, 0.66, 15.37], [3.39, 3.82, 16.76], [1.16, 0.58, 17.61], [1.14, 2.82, 18.88], [3.4, 3.96, 19.51], [3.4, 1.69, 20.83], [1.14, 2.82, 21.53], [1.14, 0.55, 22.83], [3.4, 1.68, 23.5], [3.41, 3.94, 24.7], [1.14, 0.54, 25.49], [5.68, 0.54, 2.77], [7.95, 3.94, 3.56], [7.95, 1.68, 4.77], [5.68, 0.54, 5.44], [5.68, 2.82, 6.73], [7.95, 1.68, 7.43], [7.95, 3.95, 8.73], [5.68, 2.81, 9.39], [5.67, 0.55, 10.65], [7.94, 3.95, 11.4], [8.04, 1.73, 12.83], [5.75, 0.45, 13.15], [7.91, 1.72, 15.45], [7.95, 3.95, 16.89], [5.7, 0.56, 17.66], [5.67, 2.82, 18.89], [7.94, 3.96, 19.54], [7.95, 1.68, 20.85], [5.67, 2.82, 21.54], [5.68, 0.54, 22.83], [7.95, 1.68, 23.5], [7.95, 3.94, 24.71], [5.68, 0.54, 25.5], [5.68, 5.05, 2.77], [7.95, 8.46, 3.56], [7.95, 6.2, 4.77], [5.68, 5.06, 5.43], [5.68, 7.33, 6.73], [7.95, 6.2, 7.42], [7.95, 8.47, 8.74], [5.68, 7.33, 9.38], [5.68, 5.07, 10.59], [7.91, 8.48, 11.45], [7.94, 6.27, 12.8], [5.68, 4.99, 13.01], [5.65, 5.0, 15.25], [7.95, 6.28, 15.47], [7.92, 8.51, 16.84], [5.66, 5.07, 17.67], [5.67, 7.34, 18.87], [7.95, 8.47, 19.53], [7.95, 6.2, 20.84], [5.68, 7.34, 21.53], [5.68, 5.06, 22.83], [7.95, 6.2, 23.5], [7.95, 8.46, 24.7], [5.68, 5.06, 25.5], [10.22, 5.05, 2.77], [12.49, 8.46, 3.56], [12.49, 6.2, 4.76], [10.22, 5.06, 5.43], [10.22, 7.34, 6.73], [12.49, 6.2, 7.42], [12.49, 8.47, 8.75], [10.22, 7.34, 9.39], [10.22, 5.07, 10.59], [12.53, 8.48, 11.45], [12.51, 6.28, 12.82], [10.23, 5.03, 13.01], [10.24, 4.99, 15.25], [12.48, 6.28, 15.46], [12.47, 8.49, 16.81], [10.22, 5.07, 17.66], [10.21, 7.33, 18.87], [12.49, 8.46, 19.52], [12.49, 6.2, 20.83], [10.22, 7.33, 21.53], [10.22, 5.06, 22.83], [12.49, 6.2, 23.5], [12.49, 8.46, 24.7], [10.22, 5.05, 25.5], [1.13, 0.54, 13.01]]}, "run_times": ["search for forms and paths on the learned potential PET-MAD (167 atoms): 2,556 s on 16 vCPUs (AMD EPYC).", "r²SCAN relaxations of forms, paths and saddles in the DFT code, 21 runs (167 atoms): 14 to 287 s each on one H100.", "force constants on the learned potential PET-MAD, from which DFT's optimiser starts, 16 runs (167 atoms): 50 to 453 s each on 8 vCPUs (AMD EPYC, Intel Xeon).", "search for forms and paths on the learned potential PET-MAD, 17 runs (80 to 167 atoms): 2 to 2,486 s each on 8 vCPUs (AMD EPYC, Intel Xeon).", "r²SCAN single point, with a search for lower electronic states, in the DFT code, 17 runs (167 to 168 atoms): 41 to 58 s each on one H100.", "PBEsol stresses of the perfect crystal, for its lattice, in the DFT code (3 atoms): 22 s on 16 vCPUs (AMD EPYC).", "PBEsol single point, with a search for lower electronic states, in the DFT code, 5 runs (167 to 168 atoms): 21 to 31 s each on one H100.", "RPBE stresses of the perfect crystal, for its lattice, in the DFT code (3 atoms): 25 s on 16 vCPUs (AMD EPYC).", "RPBE single point, with a search for lower electronic states, in the DFT code, 5 runs (167 to 168 atoms): 21 to 25 s each on one H100.", "r²SCAN relaxations of forms, paths and saddles in the DFT code, 6 runs (80 atoms): 105 to 550 s each on 8 vCPUs (AMD EPYC, AMD EPYC 9755, Intel Xeon).", "r²SCAN single point, with a search for lower electronic states, in the DFT code, 6 runs (80 to 81 atoms): 262 to 626 s each on 8 vCPUs (AMD EPYC, AMD EPYC 9755, Intel Xeon).", "PBEsol single point, with a search for lower electronic states, in the DFT code, 4 runs (80 to 81 atoms): 102 to 289 s each on 8 vCPUs (AMD EPYC, AMD EPYC 9755, Intel Xeon Platinum 8488C).", "RPBE single point, with a search for lower electronic states, in the DFT code, 4 runs (80 to 81 atoms): 152 to 335 s each on 8 vCPUs (AMD EPYC 9755, Intel Xeon 6975P-C, Intel Xeon Platinum 8259CL)."]}